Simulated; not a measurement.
{"formula": "Ba3Cu4Al4", "space_group": "I-43m", "property": "electric field gradients and quadrupole couplings", "method": {"name": "r²SCAN", "program": "dft", "known_error": "In our tests on 74 crystals, 83 quadrupole couplings of various elements lay typically 10% from the measured ones, and within 25% four times in five, though small ones can be far off."}, "notes": ["The gradients are for atoms at rest. Vzz is the tensor's principal value of largest size. A coupling is the size of eQVzz/h, for the isotope's tabulated quadrupole moment Q (Stone, IAEA, INDC(NDS)-0833, 2021)."], "caution": "Some of these results are doubtful; see the notes after them.", "values": {"sites": {"Ba": {"Vzz_1e21_V_per_m2": -16.0, "asymmetry": 0.0, "isotope": "137Ba", "quadrupole_coupling_size_MHz": 91.5, "highest_NQR_line_MHz": 45.7}, "Cu": {"Vzz_1e21_V_per_m2": -2.66, "asymmetry": 0.0, "Vzz_axis": "along ⟨111⟩ (towards a neighbouring Al)", "isotope": "63Cu", "quadrupole_coupling_size_MHz": 14.2, "highest_NQR_line_MHz": 7.09}, "Al": {"Vzz_1e21_V_per_m2": 0.0}}}, "structure": {"cell": {"a": 8.014}, "sites": [["Ba", "6b", 0, 0.5, 0.5], ["Cu", "8c", 0.185, 0.185, 0.185], ["Al", "8c", 0.3713, 0.3713, 0.3713]], "relaxed_in": "r²SCAN", "starting_structure": "a guess, made by putting other elements into a known structure and scaling its cell"}, "ground_state": {"method": "r²SCAN", "program": "dft", "energy_above_hull_meV_per_atom": 127, "magnetic_order": "none"}, "notes_on_the_results": {"notes": ["Among the atoms of Cu, Vzz lies along 4 different directions.", "By Löwdin's projections, Cu's d orbitals hold 9.73 electrons, and dxy + dx²−y² − (dxz + dyz)/2 − dz² is +0.05, with z along the axis of Vzz. These counts move charge from anions to cations, so they compare only between sites with like neighbours, and to about 0.03 electron. A positive imbalance makes Vzz more positive, but uneven p orbitals, which aren't counted, often outweigh it.", "At Al, Vzz is under 0.005 in size, and is counted as zero.", "At Ba, a coarser mesh of k-points may change the gradient by up to a quarter, or by 0.04 × 10²¹ V/m² where it is small."]}, "run_times": {"this_property": ["r²SCAN single point with electric field gradients, 2 runs (11 atoms): 14 s (7×7×7 k-mesh) and 21 s (9×9×9 k-mesh) on 4 vCPUs (AMD EPYC).", "r²SCAN single point (11 atoms, 7×7×7 k-mesh): 16 s on 4 vCPUs (AMD EPYC).", "Together these used 3.4 vCPU-minutes."]}}